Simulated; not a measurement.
{"formula": "Ca2InAlO5", "space_group": "Cmc2_1", "property": "electronic permittivity and Born charges", "method": {"name": "HSE06 perturbation theory, with the ions held, on the structure from r²SCAN", "program": "dft", "known_error": "In our tests of HSE06 on 19 crystals without moments, the electronic permittivity was typically 2% from the measured one, and at worst 35% too low."}, "notes": ["The indices and the reflectance, at normal incidence, hold well below the gap and above the vibrations, and the polarisability is by Clausius and Mossotti's relation. A single permittivity is a mean over directions, and the single index and the reflectance follow from the mean electronic permittivity. The principal indices are listed lowest first, and the birefringence is their spread.", "Tensors have x along a and y in the plane of a and b, and a Born tensor is that of the atom at its site's listed position, with a row for each direction of the field. An element's sites are numbered in the structure's order.", "The structure's stability wasn't tested in HSE06.", "The remaining notes are on the crystal's structure and ground state.", "The gap in r²SCAN is typically 20 to 30% too narrow, by our tests."], "values": {"electronic_permittivity": 3.46, "refractive_index": 1.86, "principal_refractive_indices": [1.828, 1.87, 1.885], "birefringence": 0.057, "reflectance_below_the_gap": 0.091, "electronic_polarisability_Å3_per_formula_unit": 11.7, "electronic_permittivity_tensor": [[3.55, 0, 0], [0, 3.5, 0], [0, 0, 3.34]], "born_charges_e": [{"site": "Ca1", "mean": 2.42, "tensor": [[2.25, 0, 0], [0, 2.44, 0.06], [0, 0.15, 2.56]]}, {"site": "Ca2", "mean": 2.42, "tensor": [[2.43, 0, 0], [0, 2.38, 0.03], [0, 0.13, 2.44]]}, {"site": "In", "mean": 3.11, "tensor": [[3.55, 0, 0], [0, 3.13, -0.04], [0, -0.12, 2.64]]}, {"site": "Al", "mean": 2.81, "tensor": [[2.64, 0, 0], [0, 3.45, -0.2], [0, -0.01, 2.36]]}, {"site": "O1", "mean": -2.07, "tensor": [[-2.23, 0, 0], [0, -2.35, -0.05], [0, -0.04, -1.63]]}, {"site": "O2", "mean": -2.23, "tensor": [[-2.55, 0, 0], [0, -1.85, 0.15], [0, 0.08, -2.27]]}, {"site": "O3", "mean": -2.13, "tensor": [[-2.18, 0, 0], [0, -2.24, 0.09], [0, -0.05, -1.97]]}, {"site": "O4", "mean": -2.22, "tensor": [[-1.86, 0, 0], [0, -2.79, -0.18], [0, -0.2, -2.0]]}, {"site": "O5", "mean": -2.11, "tensor": [[-2.04, 0, 0], [0, -2.17, -0.17], [0, -0.04, -2.13]]}]}, "structure": {"cell": {"a": 3.238, "b": 12.924, "c": 10.395}, "sites": [["Ca", "4a", 0, 0.094, 0], ["Ca", "4a", 0, 0.1472, 0.372], ["In", "4a", 0, 0.2156, 0.6545], ["Al", "4a", 0, 0.4749, 0.2334], ["O", "4a", 0, 0.0447, 0.6563], ["O", "4a", 0, 0.2748, 0.0123], ["O", "4a", 0, 0.3232, 0.2845], ["O", "4a", 0, 0.3802, 0.6815], ["O", "4a", 0, 0.49, 0.8981]], "relaxed_in": "r²SCAN", "starting_structure": "a calculated one from the Alexandria database"}, "ground_state": {"method": "r²SCAN", "program": "dft", "energy_above_hull_meV_per_atom": 56, "magnetic_order": "none"}, "run_times": {"this_property": ["HSE06 single point (18 atoms, 12 k-points): 11 s on 16 vCPUs (Intel Xeon).", "HSE06 DFPT permittivity and Born charges with their ground state (18 atoms, 12 k-points, further k-points of its own for the field's response): 82 s on 16 vCPUs (Intel Xeon).", "Together these used 25 vCPU-minutes."]}}